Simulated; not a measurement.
{"molecule": "SnFCl3", "what": "The cross section and rate for the ionisation of trichlorofluorotin by electrons, with its polarisability, in the gas", "formula": "Cl3FSn", "about": "Each species is calculated as one molecule in vacuum, in its lowest form found. Molecules are chosen to fill series, and some have never been made.", "series": ["The ions of MFCl3, in the gas", "The ions of SnCl3X, in the gas", "The ions of SnFX3, in the gas", "The ions of SnF₄₋ₙClₙ, in the gas", "The ions of SnFClₙ, in the gas"], "method": {"structure": "The lowest form found of the neutral, a singlet, from starts that the learned potential OrbMol-v2 proposed. It was relaxed in ωB97X-D3(BJ), in PySCF.", "cross_section": "The binary-encounter-Bethe (BEB) model of Kim and Rudd (Phys. Rev. A 50, 3954), a formula with no fitted constant, on the binding and kinetic energies of Hartree–Fock orbitals from PySCF 2.15.1. Those are in def2-TZVP. The level with the largest share (60%) of the orbital that ωB97X-D3(BJ)'s ion lacks is moved to ωB97M-V's vertical ionisation energy, as is any that lies above that, and the others keep Hartree–Fock's energies, which are often too deep. The rates depend strongly on those levels, so they're rougher than the peak. It's the total over all the ions that a collision gives, but leaves out excitation followed by autoionisation. Orbitals of like energies are listed together. Atoms beyond Ne have that basis uncontracted, and SBKJC core potentials, after Huo and Kim (Chem. Phys. Lett. 319, 576). Ionisation from those cores is left out.", "on_G₀W₀'s_levels": "The same sum, on ωB97X-D3(BJ)'s orbitals in that basis, with their binding energies from PySCF's G₀W₀ (density-fitted, by analytic continuation), and with no level moved. Each estimates a band of the photoelectron spectrum, without spin–orbit coupling, though beyond about 20 eV a real band often breaks up into satellites. Levels that DFT puts deeper than 40 eV only keep DFT's energies, and are marked so. A level's make-up is Löwdin's, in the free atoms' orbitals.", "dipole_and_polarisability": "ωB97M-V without its VV10 term, in PySCF, with all electrons in x2c-TZVPPall and diffuse functions. The polarisability is the electronic part alone, from the dipole in small static fields."}, "checks_against_measurements": ["On 13 measured peak cross sections of main-group molecules (etchants, CO2 and halides of Si, Ga, Ge and Sn), BEB on Hartree–Fock's levels is off by a mean of 1.54 Å² (20.6%), and it misses the limits that were set beforehand (20% in values, 50% in their differences, and 85% of those with the right sign). Its mean signed error is -9.8%, and its largest is 3.71 Å². Its differences between related molecules are 38% off, and 10 of the 11 that are clearly not zero have the right sign. On those 13, BEB on G₀W₀'s levels is off by 22.7%, and misses the limits too. On 7 more (alcohols, oxides of nitrogen and C2H2), which are too few to judge, the two are off by 12.5% and 20.6%, or 16.1% and 19.5% with a rough value for SiMe4.", "The rates, and the cross sections away from the peak, aren't checked.", "On 240 measured photoelectron bands up to 20 eV, of 50 small closed-shell molecules with no metal (matched in order), G₀W₀ is off by a mean of 0.24 eV (1.6%) and at most 1.0 eV, which passes the limit of 3% that was set beforehand. On 58 measured first bands of closed shells, many with heavy atoms, G₀W₀ is off by a mean of 0.15 eV (1.3%) and at most 0.5 eV, which passes the limit of 3% that was set beforehand. Radicals' aren't checked.", "On 16 measured polarisabilities (of hydrides, halides, three metallocenes and OsO4), ωB97M-V is off by a mean of 0.31 Å³ (3.6%), which passes the limit of 6% that was set beforehand, as do its trends. It had no case like this one, so this counts as unchecked."], "vertical_ionisation_energy_eV": {"ωB97M-V": 12.43, "PBE0-D3(BJ)": 11.89, "r²SCAN-D4": 11.57, "B2GP-PLYP-D3(BJ)": 12.33, "CCSD(T)": 12.48}, "Hartree–Fock_orbitals_[binding_eV,kinetic_eV,electrons]": [[13.4, 24.1, 2, "moved to the ionisation energy"], [13.5, 23.7, 4], [13.8, 23.7, 6], [15.1, 25.4, 4], [16.9, 43.9, 2], [17.6, 77.0, 4], [19.8, 44.9, 2], [30.2, 14.6, 4], [30.9, 13.5, 2], [42.2, 103.9, 2], [715.2, 1013.5, 2]], "BEB_cross_section_Å²": {"15 eV": 0.7, "20 eV": 3.52, "30 eV": 7.68, "50 eV": 11.3, "70 eV": 12.1, "100 eV": 11.9, "200 eV": 9.51, "500 eV": 5.6, "1000 eV": 3.4}, "its_peak": {"eV": 77, "Å²": 12.2}, "BEB_rate_coefficient_for_Maxwellian_electrons_m³_per_s": {"kT = 2 eV": {"value": 1e-16, "with_the_methods'_highest_and_lowest_ionisation_energies": [1e-16, 1.2e-16]}, "kT = 3 eV": {"value": 1.3e-15, "with_the_methods'_highest_and_lowest_ionisation_energies": [1.3e-15, 1.4e-15]}, "kT = 5 eV": {"value": 1.2e-14, "with_the_methods'_highest_and_lowest_ionisation_energies": [1.2e-14, 1.2e-14]}, "kT = 10 eV": {"value": 7.3e-14, "with_the_methods'_highest_and_lowest_ionisation_energies": [7.3e-14, 7.6e-14]}}, "on_G₀W₀'s_levels": {"G₀W₀_levels_[binding_eV,kinetic_eV,electrons,make-up]": [[12.7, 24.3, 6, "99% Cl 3p"], [13.0, 23.7, 4, "98% Cl 3p"], [13.2, 28.1, 2, "87% Cl 3p"], [14.2, 48.4, 4, "54% Cl 3p, 41% F 2p"], [15.5, 54.2, 6, "55% F 2p, 31% Cl 3p"], [18.2, 32.0, 2, "35% Cl 3p, 26% Sn 5s"], [25.8, 14.7, 4, "88% Cl 3s"], [26.5, 13.6, 2, "81% Cl 3s"], [36.2, 104.2, 2, "90% F 2s"], [673.5, 1012.9, 2, "100% F 1s", "DFT's"]], "BEB_cross_section_Å²": {"15 eV": 1.11, "20 eV": 4.32, "30 eV": 8.84, "50 eV": 12.7, "70 eV": 13.5, "100 eV": 13.2, "200 eV": 10.5, "500 eV": 6.15, "1000 eV": 3.72}, "its_peak": {"eV": 75, "Å²": 13.5}, "BEB_rate_coefficient_for_Maxwellian_electrons_m³_per_s": {"kT = 2 eV": 1.4e-16, "kT = 3 eV": 1.7e-15, "kT = 5 eV": 1.4e-14, "kT = 10 eV": 8.5e-14}, "agreement": "Its first level, at 12.63 eV, is 2% above ωB97M-V's vertical ionisation energy without its spin–orbit shift. Its peak is 11% above that on Hartree–Fock's levels, and its rate at kT = 3 eV is 30% above theirs."}, "in_ωB97M-V": {"dipole_moment_D": 1.16, "mean_polarisability_Å³": 11.5}, "atoms_in_ωB97X-D3(BJ)_Å": "Sn 0.000 0.000 0.000; F 0.450 -1.836 0.102; Cl 0.115 0.609 -2.182; Cl 1.504 1.144 1.255; Cl -2.104 0.232 0.814", "run_times": ["ωB97X-D3(BJ) relaxations of a neutral species, with its vibrations, and its single points in four functionals and with spin–orbit coupling, and its ions at that structure, its Hartree–Fock orbitals and its dipole in small fields, in PySCF (5 atoms): 450 s on 4 vCPUs (AMD EPYC).", "ωB97X-D3(BJ) single points of a neutral and its cation, with the neutral's Hartree–Fock orbitals and G0W0 levels, in PySCF (5 atoms): 108 s on 4 vCPUs (Intel Xeon)."]}